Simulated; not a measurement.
{"formula": "ErAuO3", "space_group": "P2_1/m", "property": "refractive index and optical absorption", "method": {"name": "r²SCAN by independent particles, moved to HSE06's gap, without excitons, local fields, phonons or spin–orbit coupling", "program": "our DFT code", "known_error": "We have no test with 4f electrons held in the core, and in our tests on 54 other crystals with direct gaps over 1.2 eV, it missed the refractive index measured below the gap by 3% on average."}, "notes": ["If p, d or f levels of Au form a band edge, spin–orbit coupling mixes them, which can brighten a weak or forbidden transition, though not one that parity forbids, and can shrink the spread between polarisations. The 4f electrons of Er are held in the core, so every transition from or to them is missing, and the real crystal can absorb light below these onsets.", "If this gap lies between the filled and the empty d levels of Au, excitations within that shell can absorb light far below it.", "The onsets share the error of HSE06's gap. In our one test on a compound with trivalent Cu, Ag or Au, the mixed-valent AgO, HSE06's gap was a few tenths of an eV narrower than the measured one, though it often overstates other metals' gaps between d levels.", "Coordinates of k are in the reciprocal axes of the conventional cell.", "The remaining notes are on the crystal's structure and ground state.", "Er is calculated as trivalent, with its 4f electrons held in the core, so their moment and levels are left out. Its PAW file is pslibrary's, regenerated with an added f projector that was set by agreement with VASP.", "In our tests on compounds of Rh, Ir, Pd, Pt or Au with oxygen or a halogen, the gap in r²SCAN was typically 30 to 50% narrower than HSE06's, which may itself be too wide.", "The ground state's values with spin–orbit coupling are our DFT code's without it, plus the changes that VASP finds in r²SCAN, since our DFT code can't add it with our PAW files that hold 4f electrons in the core."], "structure": {"cell": {"a": 3.367, "b": 6.724, "c": 5.483, "beta": 90.64}, "sites": [["Er", "2e", 0.2636, 0.25, 0.5044], ["Au", "2a", 0, 0, 0], ["O", "2e", 0.8126, 0.25, 0.1687], ["O", "4f", 0.2466, 0.5567, 0.3249]], "relaxed_in": "r²SCAN", "starting_structure": "a calculated one from the Alexandria database"}, "values": {"refractive_index_at_long_wavelengths": 2.33, "electronic_permittivity": 5.43, "refractive_index_at_589_nm": 2.43, "refractive_index_at_589_nm_by_polarisation": {"at 16° from a": 2.18, "along b": 2.53, "at 16° from c": 2.58}, "birefringence_at_long_wavelengths": 0.346, "birefringence_at_589_nm": 0.391, "abbe_number": null, "onset_of_direct_absorption_at_1_per_μm_eV": 3.03, "onset_above_band_gap_eV": 0.42, "onset_of_direct_absorption_at_10_per_μm_eV": 3.63, "direct_absorption_at_589_nm_per_μm": 0, "efficiency_of_an_ideal_solar_cell_0.5_μm_thick_by_direct_absorption_percent": 4.6}, "ground_state": {"method": "r²SCAN", "program": "our DFT code", "energy_above_hull_meV_per_atom": 0, "magnetic_order_without_4f_moments": "none"}, "notes_on_the_results": {"notes": ["Every transition is moved up by 1.20 eV, which makes the least direct gap 2.72 eV, as in HSE06. The band gap in HSE06 is 2.62 eV, and without phonons nothing is absorbed between the two.", "The transition across r²SCAN's least direct gap, at a point near k = (0.14, 0, 0.44), is weak: its Kane energy 2|p|²/m is 0.02 eV, as a mean over polarisations. The first transition at that point whose mean Kane energy is 1 eV or more lies 3.02 eV higher.", "Direct absorption that is under 1 per μm, but can still matter in a thick piece, begins at the least direct gap of 2.72 eV.", "Some polarisation reaches 1 per μm at 3.00 eV, and at 3.31 eV all of them do, a spread of 0.31 eV. The first polarisation lies along b and the last at 42° from a, 90° apart.", "Up to 10 eV, the mean ε₂, smoothed by 0.1 eV, has peaks of 7.2 at 5.6 eV, 4.8 at 6.9 eV and 4.2 at 8.3 eV.", "The mean index rises by 0.0947 from 656 to 486 nm, for an Abbe number of 15.2, which doesn't count, since the crystal absorbs at or near those wavelengths.", "Sunlight (AM1.5G) offers 4.9 mA/cm² above the band gap of 2.62 eV, of which a film 500 nm thick on a mirror, with no reflection at its front, absorbs 2.2 by direct transitions. With only the radiative loss of a perfect absorber with that gap, a film's efficiency would be 4.6%.", "Spin–orbit coupling, which is left out, widens the least direct gap by an estimated 0.06 eV, and may move the onsets by as much.", "In hindsight, the test on AgO probably shows no error of HSE06's."]}, "run_times": {"this_property": ["Our DFT code, HSE06 single point with band energies (10 atoms, 144 k-points, bands at 4 k-points): 2.3 min on 16 vCPUs (Intel Xeon).", "Our DFT code, r²SCAN single point with independent-particle optics (10 atoms, 144 k-points, 72-point k-mesh for the optics, 87 bands, k·p interpolation between the k-points): 55 s on 4 vCPUs (Intel Xeon).", "Our DFT code, r²SCAN single point with independent-particle optics (10 atoms, 144 k-points, 1 k-point for the optics, 25 empty bands): 27 s on 4 vCPUs (Intel Xeon).", "Together these used 42 vCPU-minutes."]}}